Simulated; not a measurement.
{"formula": "KHS2O7", "space_group": "P2_1/c", "property": "effective masses", "method": {"name": "r²SCAN without spin–orbit coupling or phonons, as the bare bands' conductivity masses, averaged over each edge's carriers at 300 K", "program": "The DFT code and BoltzTraP2 26.3.1", "known_error": "We have no test on bands as narrow as its holes', whose masses depend strongly on the functional, and whose real carriers often hop as small polarons, while in our tests the electrons' masses of 12 semiconductors were 8% off HSE06's."}, "notes": ["A carrier's mass is the harmonic mean over directions.", "The distance to the next band is the least at one k-point, among the states within 0.1 eV of the edge.", "A density-of-states mass gives the effective density of states at 300 K, and can lie under the conductivity mass where a band isn't parabolic.", "Values are capped at 50 mₑ. A heavier mass is only rough, and the interpolation's noise can make it far too light.", "Coordinates of k are in the reciprocal axes of the conventional cell.", "The remaining notes are on the crystal's structure and ground state.", "The gap in r²SCAN is typically 20 to 30% too narrow, by our tests."], "structure": {"cell": {"a": 7.229, "b": 10.523, "c": 8.332, "beta": 107.99}, "sites": [["K", "4e", 0.158, 0.2041, 0.0375], ["H", "4e", 0.3971, 0.554, 0.2144], ["S", "4e", 0.1716, 0.5571, 0.8868], ["S", "4e", 0.4076, 0.5986, 0.6696], ["O", "4e", 0.0083, 0.6286, 0.7845], ["O", "4e", 0.1789, 0.0753, 0.3466], ["O", "4e", 0.2286, 0.5989, 0.5349], ["O", "4e", 0.2211, 0.5871, 0.0652], ["O", "4e", 0.3685, 0.6226, 0.8453], ["O", "4e", 0.4415, 0.1868, 0.8276], ["O", "4e", 0.4831, 0.0394, 0.1834]], "relaxed_in": "r²SCAN", "starting_structure": "a calculated one from the Materials Project"}, "values": {"electron_mass_mₑ": 0.67, "electron_masses_by_direction_mₑ": {"at 8° from [10−1]": 0.56, "along [101]": 0.74, "along b": 0.75}, "electron_density_of_states_mass_mₑ": 0.66, "effective_density_of_conduction_states_at_300_K_per_cm3": 1.4e+19, "conduction_bottom_at": "Γ", "distance_to_the_next_conduction_band_eV": 0.56, "hole_mass_mₑ": 43, "hole_masses_by_direction_mₑ": {"at 11° from [101]": 27, "along b": "over 50", "at 3° from [10−1]": "over 50"}, "hole_density_of_states_mass_mₑ": 20, "effective_density_of_valence_states_at_300_K_per_cm3": 2.3e+21, "valence_top_at": "near k = (0.18, 0, 0.27)", "distance_to_the_next_valence_band_eV": 0.0}, "ground_state": {"method": "r²SCAN", "program": "dft", "energy_above_hull_meV_per_atom": 0, "magnetic_order": "none"}, "notes_on_the_results": {"notes": ["Holes, whose edge lies at a point near k = (0.18, 0, 0.27): 27.4 mₑ at 11° from [101], 54 along b and 66 at 3° from [10−1], with a harmonic mean of 42.6. Their density-of-states mass, with all bands and valleys, is 20.3 mₑ. At the edge's own wavevector, the next band lies 0.03 eV lower. Among the states within 0.1 eV of the edge, that vertical distance falls to zero."]}, "run_times": {"this_property": ["r²SCAN single point with band energies, 6 runs (44 atoms, 20 k-points): from 9 s (bands at 1 k-point) to 78 s (bands at 320 k-points) on 16 vCPUs (AMD EPYC), summing to 4.3 min.", "BoltzTraP2, band interpolation and Boltzmann transport (44 atoms, 7 bands, 339 irreducible k-points): 3 s on 4 vCPUs (Intel Xeon).", "Together these used 69 vCPU-minutes."]}}